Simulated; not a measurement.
{"formula": "Li2In2SiSe6", "space_group": "Cc", "property": "relaxed structure and ground state", "method": {"name": "rVV10", "program": "VASP 6.6.1", "in_general": "The crystal is relaxed with density functional theory in VASP, a plane-wave PAW code, using rVV10, a nonlocal van der Waals functional, with spin. DFT starts from a learned potential's guess (PET-MAD or PET-OMat) where that lies near the starting structure, and from the starting structure too where the guess goes far. A few collinear magnetic orders are tried wherever a moment survives, and the relaxation keeps the starting symmetry unless such an order lowers it. All this is at 0 K, for perfectly ordered crystals, without zero-point energy, spin–orbit coupling or a Hubbard U. VASP gives the energies, forces and stresses, and our own optimiser moves the atoms and the cell, with the stress corrected for the finite cutoff."}, "structure": {"cell": {"a": 12.853, "b": 7.416, "c": 12.823, "beta": 110.28}, "sites": [["Li", "4a", 0, 0.105, 0], ["Li", "4a", 0.2104, 0.3042, 0.6655], ["In", "4a", 0.0225, 0.3994, 0.313], ["In", "4a", 0.3421, 0.0686, 0.0085], ["Si", "4a", 0.275, 0.2341, 0.2514], ["Se", "4a", 0.0187, 0.2504, 0.5001], ["Se", "4a", 0.1958, 0.2698, 0.0623], ["Se", "4a", 0.2016, 0.0206, 0.7997], ["Se", "4a", 0.2322, 0.4817, 0.3373], ["Se", "4a", 0.3936, 0.2421, 0.6206], ["Se", "4a", 0.4644, 0.251, 0.3018]], "relaxed_in": "rVV10", "starting_structure": "a measured one from the Crystallography Open Database", "before_relaxation": {"space_group": "Cc", "cell": {"a": 12.621, "b": 7.379, "c": 12.58, "beta": 109.7}, "sites": [["Li", "4a", 0, 0.099, 0], ["Li", "4a", 0.2094, 0.312, 0.6569], ["In", "4a", 0.0208, 0.4053, 0.3112], ["In", "4a", 0.3433, 0.0672, 0.0079], ["Si", "4a", 0.2745, 0.2318, 0.2524], ["Se", "4a", 0.0157, 0.2563, 0.4948], ["Se", "4a", 0.1995, 0.2632, 0.0634], ["Se", "4a", 0.2034, 0.0186, 0.8032], ["Se", "4a", 0.2287, 0.4793, 0.3331], ["Se", "4a", 0.3962, 0.2323, 0.6213], ["Se", "4a", 0.4631, 0.2473, 0.3029]]}}, "values": {"volume_Å3_per_atom": 26.05, "density_g_per_cm3": 4.32, "formation_energy_eV_per_atom": -0.722, "band_gap_eV": 1.18, "least_direct_gap_eV": 1.18, "magnetic_order": "none"}, "measured": ["Measured at an unlisted temperature: a = 12.621 Å, b = 7.379 Å, c = 12.580 Å and β = 109.70° (Yin et al., Inorganic Chemistry, 2012; COD 4329225). The relaxed volume is 3.9% larger. In the measured cell, the relaxed fractional coordinates put every atom within 0.11 Å of its measured place."], "notes_on_the_results": {"notes": ["Relaxed Li₂In₂SiSe₆: space group Cc, 22 atoms in the primitive cell, 26.05 Å³ per atom, 4.32 g/cm³", "Neighbours: Li1 has 4 Se (3 at 2.65 and 1 at 2.66 Å) [LiSe₄, with angles of 86 to 119°]. Li2 has 4 Se (2 at 2.65, 1 at 2.67 and 1 at 2.74 Å) [LiSe₄, with angles of 87 to 124°]. In1 and In2 have 4 Se at 2.66 to 2.70 Å [InSe₄, with angles of 92 to 118°]. Si has 4 Se (1 at 2.29 and 3 at 2.30 Å) [SiSe₄ tetrahedron, angles 103 to 118°]. Se1 has 2 Li at 2.65 and 2.67 Å and 2 In at 2.66 and 2.67 Å. Se2, Se3, Se4 and Se6 have 1 Si at 2.29 to 2.30 Å, 1 Li at 2.65 to 2.74 Å and 1 In at 2.67 to 2.70 Å. Se5 has 2 Li at 2.65 Å and 2 In at 2.66 and 2.67 Å. The shortest Li–Si distance is 3.60 Å, In–Si 3.72 Å and In–In 3.97 Å.", "DFT ends in this structure both from the starting structure and from a learned potential's guess.", "Formation energy: −0.722 eV per atom, from bcc Li (space group Im-3m), fcc In (space group Fm-3m, not its usual form), Si (space group Fd-3m) and trigonal Se (space group P3_121).", "Magnetism: no moments survive from a start with parallel spins.", "Band gap (rVV10): 1.18 eV, direct, at Γ."]}, "run_times": {"this_calculation": ["The learned potential PET-MAD, first guess at the structure, which DFT may not use (22 atoms): 19 s on 4 vCPUs (AMD EPYC).", "VASP, rVV10 single point, 3 runs (22 atoms): from 1.9 min (15 k-points, spin-polarised, light settings) to 2.4 min (32 k-points) on 32 vCPUs, summing to 6.3 min.", "The learned potential PET-OMat, finite-difference Hessian to precondition DFT's relaxation, 2 runs (22 atoms): 17 to 18 s each on 4 vCPUs (AMD EPYC).", "VASP, rVV10 relaxation, 2 runs (22 atoms): 3.8 min (15 k-points, 4 steps) and 4.4 min (9 k-points, 5 steps) on 32 vCPUs.", "VASP, rVV10 single point with band energies (22 atoms, 18 k-points, bands at 59 k-points): 5.2 min on 32 vCPUs (AMD EPYC).", "Together these used 11 vCPU-hours."]}}